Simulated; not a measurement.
{"formula": "Y5MgAu6", "space_group": "Immm", "property": "relaxed structure and formation energy", "method": {"name": "r²SCAN", "program": "our DFT code", "known_error": "On alloys and other crystals with few anions or none in our tests, it missed measured formation enthalpies by 0.05 eV per atom and volumes by 1.5% on average. Its competing phases and elements may have used any of our builds. Put on one zero, their energies agreed within 0.13 meV per atom in nine of ten, but about one magnetic run in fifty ended in another state."}, "notes": ["A learned potential took the relaxation's first steps, and DFT finished it. No distortion of lower symmetry was looked for, except any that an order of spins or orbitals brings, so the crystal may be unstable against one.", "The values with spin–orbit coupling rest on a further run, with no atom moved. All the others leave it out. In our tests on six compounds, our DFT code and VASP differed by 0.01 eV per atom on average in the coupling's effect on the formation energy.", "The hull is built from a list of measured and predicted phases of these elements, in the same method. Most of those were relaxed by a learned potential and then loosely by DFT, which in a few left the potential's cell as it was.", "In our tests the cohesive energies of 22 transition metals missed by 0.4 eV per atom on average, and a compound carries its elements' errors in proportion.", "The states at the Fermi level are averaged over about 0.1 eV.", "A label such as Y1 counts that element's sites, in the structure's order.", "The formation energy is relative to hcp Y (ferromagnetic in r²SCAN, unlike the real metal; the moments lower that metal by about 40 meV per Y atom), hcp Mg and fcc Au.", "Our list of phases has no other structure of this formula, so none was compared."], "structure": {"cell": {"a": 5.02, "b": 7.097, "c": 15.032}, "sites": [["Y", "2a", 0, 0, 0], ["Y", "4i", 0, 0, 0.3403], ["Y", "4j", 0.5, 0, 0.1704], ["Mg", "2d", 0.5, 0, 0.5], ["Au", "4h", 0, 0.2594, 0.5], ["Au", "8l", 0, 0.2499, 0.1662]], "relaxed_in": "r²SCAN", "before_relaxation": {"source": "a calculated one from the Alexandria database", "space_group": "Immm", "cell": {"a": 5.032, "b": 7.165, "c": 15.16}, "sites": [["Y", "2a", 0, 0, 0], ["Y", "4i", 0, 0, 0.3395], ["Y", "4j", 0.5, 0, 0.1691], ["Mg", "2d", 0.5, 0, 0.5], ["Au", "4h", 0, 0.2565, 0.5], ["Au", "8l", 0, 0.2485, 0.1673]]}}, "values": {"formation_energy_eV_per_atom": -0.865, "energy_above_hull_meV_per_atom": 45, "cohesive_energy_eV_per_atom": 4.44, "band_gap_eV": 0.0, "states_at_fermi_level_per_eV_per_atom": 0.55, "unenhanced_sommerfeld_coefficient_mJ_per_K2_per_mol_of_atoms": 1.3, "density_g_per_cm3": 10.23, "volume_Å3_per_atom": 22.32, "magnetic_order": "none", "formation_energy_with_spin_orbit_eV_per_atom": -0.89, "band_gap_with_spin_orbit_eV": 0.0, "states_at_fermi_level_with_spin_orbit_per_eV_per_atom": 0.57, "dimensions_of_bonding": 3, "is_polar": false, "nearest_neighbours_Å": {"Y–Au": 3.03, "Mg–Au": 3.06}, "neighbours": {"Y1": "8 Au (4 at 3.04 and 4 at 3.06 Å), 2 Mg at 3.55 Å and 4 Y at 3.59 Å", "Y2": "8 Au (2 at 3.03, 4 at 3.08 and 2 at 3.16 Å), 2 Mg at 3.47 Å and 4 Y (2 at 3.55 and 2 at 3.58 Å)", "Y3": "8 Au (2 at 3.03, 4 at 3.07 and 2 at 3.08 Å) and 6 Y (2 at 3.55, 2 at 3.58 and 2 at 3.59 Å)", "Mg": "8 Au (4 at 3.06 and 4 at 3.11 Å) and 6 Y (4 at 3.47 and 2 at 3.55 Å)", "Au1": "6 Y (2 at 3.03, 2 at 3.04 and 2 at 3.08 Å), 2 Mg at 3.11 Å and 5 Au (1 at 3.42 and 4 at 3.54 Å)", "Au2": "7 Y at 3.03 to 3.16 Å, 1 Mg at 3.06 Å and 6 Au (2 at 3.54, 2 at 3.55 and 2 at 3.56 Å)"}, "lowest_mixture_of_other_formulas": [{"formula": "YAu", "space_group": "Cmcm", "share_of_atoms": 0.667, "formation_energy_eV_per_atom": -0.957, "structure_is_from": "the Materials Project"}, {"formula": "YMgAu2", "space_group": "P6_3/mmc", "share_of_atoms": 0.333, "formation_energy_eV_per_atom": -0.819, "structure_is_from": "OQMD"}], "energy_above_that_mixture_meV_per_atom": 45}, "notes_on_the_results": {"notes": ["No lower state came from starting with parallel or opposed spins."]}, "run_times": {"relaxation_and_ground_state": ["The learned potential PET-MAD, first guess at the structure, which DFT may not use (12 atoms): 11 s on 4 vCPUs (AMD EPYC).", "Our DFT code, r²SCAN single point, 11 runs (12 atoms): from 12 s (135 k-points, light settings) to 56 s (135 k-points, spin-polarised, light settings) on 4 vCPUs, summing to 4.6 min.", "Our DFT code, r²SCAN relaxation (12 atoms, 144 k-points, 6 steps): 13 s on 16 vCPUs (AMD EPYC).", "Our DFT code, r²SCAN single point with band energies (12 atoms, 200 k-points, bands at 162 k-points): 18 s on 16 vCPUs (AMD EPYC).", "Our DFT code, r²SCAN single point with density of states (12 atoms, 72 k-points, 576-point k-mesh for the density of states): 11 s on 16 vCPUs (AMD EPYC).", "Our DFT code, r²SCAN+SOC single point with density of states (12 atoms, 72 k-points, 576-point k-mesh for the density of states): 33 s on 16 vCPUs (AMD EPYC).", "Together these used 39 vCPU-minutes."]}}